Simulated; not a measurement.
{"material": "amorphous Si₇₉P₂₁ oxide", "nominal_atomic_percent": {"O": 67.79, "P": 6.76, "Si": 25.44}, "how_its_cells_were_made": "The learned potential PET-MAD-S 1.6 cooled 6 melts of about 99 atoms (starting temperature 4400 to 4500 K) at 96 to 99 K/ps, with its pressure corrected to DFT's, to 45% of their starting temperature, and then to 300 K in a few ps. VASP, in r²SCAN+rVV10 without spin, then relaxed each glass's atoms and volume at 0 K. Springs kept the hot anions from pairing. So fast a quench leaves more disorder than a real glass has, and the composition may really crystallise or unmix.", "cell": "Number 4 of 6. One cell's values scatter about the glass's.", "atoms_in_the_cell": {"O": 65, "P": 6, "Si": 25}, "structure": {"method": "A learned potential's quench, last relaxed in r²SCAN+rVV10 by our DFT code.", "cubic_cell_side_angstrom": 11.101, "positions_angstrom": {"O": [[0.52, 0.62, 9.57], [1.01, 1.27, 0.93], [1.88, 2.06, 5.62], [3.46, 11.07, 5.4], [2.63, 8.71, 5.9], [10.43, 8.1, 1.21], [0.59, 8.39, 4.48], [5.33, 2.49, 9.02], [2.26, 9.88, 10.24], [5.45, 3.13, 6.5], [8.97, 5.62, 3.88], [8.04, 3.4, 10.36], [6.68, 4.57, 8.34], [1.05, 4.5, 6.91], [3.89, 4.44, 11.07], [10.63, 6.06, 5.54], [1.77, 7.08, 1.06], [3.26, 10.92, 1.27], [3.17, 5.14, 2.45], [10.8, 5.58, 0.15], [5.43, 8.19, 5.38], [0.22, 7.66, 9.96], [8.4, 5.92, 9.61], [0.73, 6.96, 7.53], [8.48, 8.24, 10.8], [5.96, 0.1, 8.06], [9.49, 1.31, 0.09], [9.21, 3.81, 8.09], [7.18, 2.26, 1.37], [0.2, 6.2, 3.0], [3.75, 6.77, 9.92], [4.36, 0.44, 10.13], [6.92, 7.02, 3.64], [7.75, 7.42, 6.02], [7.23, 4.79, 2.35], [9.01, 2.9, 2.95], [8.43, 6.77, 1.67], [1.48, 3.98, 0.99], [7.09, 8.06, 8.55], [8.93, 3.06, 5.61], [0.44, 9.5, 8.27], [11.09, 3.07, 10.24], [8.16, 1.42, 7.53], [6.47, 0.88, 5.59], [3.4, 2.45, 1.61], [9.5, 8.04, 7.85], [10.72, 1.82, 7.06], [6.61, 2.92, 3.98], [4.31, 7.19, 1.44], [1.76, 5.01, 9.69], [1.98, 6.4, 5.48], [10.91, 4.04, 4.17], [4.3, 2.16, 4.41], [2.56, 10.75, 7.85], [8.36, 9.36, 2.01], [7.9, 9.97, 6.81], [4.06, 4.63, 8.36], [4.68, 9.09, 10.88], [7.02, 0.91, 10.3], [2.17, 0.97, 3.31], [2.85, 7.6, 3.56], [0.87, 10.79, 5.91], [10.65, 1.44, 4.48], [6.22, 6.93, 10.77], [6.03, 5.63, 5.56]], "P": [[0.86, 5.86, 6.46], [10.56, 5.54, 4.05], [7.83, 6.08, 2.91], [6.34, 7.05, 5.33], [1.91, 7.87, 4.79], [8.9, 8.29, 1.2]], "Si": [[11.07, 1.54, 10.8], [0.3, 7.08, 0.36], [1.44, 10.51, 9.01], [0.48, 1.25, 5.81], [3.66, 10.33, 10.92], [2.43, 1.13, 1.73], [2.94, 6.73, 2.16], [9.27, 2.53, 7.11], [9.84, 2.8, 4.3], [2.97, 1.33, 4.66], [7.52, 7.25, 9.88], [4.72, 7.49, 11.01], [7.98, 1.95, 11.07], [5.36, 3.73, 7.99], [7.45, 3.15, 2.67], [8.04, 8.42, 7.27], [3.06, 3.99, 1.3], [8.09, 4.41, 9.11], [7.12, 0.29, 6.96], [5.72, 2.27, 5.17], [3.38, 5.2, 9.71], [0.7, 4.41, 10.76], [10.99, 8.02, 8.44], [5.68, 0.97, 9.39], [2.38, 10.29, 6.3]]}}, "density": {"method": "The volume that VASP's r²SCAN+rVV10 gave after the learned potential's quench.", "known_error": "It was 4% from the measured density (root mean square) in 45 oxide glasses and dense films.", "g_per_cm3": 2.34}, "thermal_conductivity": {"method": "Calculated by the harmonic theory of Allen and Feldman, in r²SCAN+rVV10 without spin, by our plane-wave PAW DFT code. That relaxed the cell's atoms again at its volume, to 0.003 eV/Å, and found its force constants by perturbation theory, at 500 eV and Γ. They were interpolated to 4×4×4 wavevectors, with the long-ranged forces of the Born charges. A mode's diffusivity sums its couplings to the others by the heat flux, and we gave that sum's delta function a Gaussian's standard deviation of 1.6 meV, which is four spacings of the lower half of the modes. The modes have Bose–Einstein statistics, and the structure is frozen at every temperature. Anharmonicity, the long free paths of sound waves, any electrons' heat and a film's interfaces are left out.", "known_error": "It usually reads low, and it failed its check on films. For about 55 bulk oxide glasses at room temperature, it gave a median 0.8 of the measured value, and 0.65 to 1.1 for eight in ten. About a quarter of those were measured as diffusivities, which we multiplied by our own heat capacities. For 19 oxide and nitride films the median was 0.8 too, but that range was 0.5 to 1.6, and it predicted the changes between one laboratory's films no better than assuming none. In–Zn and In–Ga–Zn oxides read 0.45 to 0.75, and no oxide of Hf or Zr could be checked. Other temperatures are nearly unchecked, and the cold values can be much lower still, as Si₃N₄'s was at 100 K.", "at_300_k_w_per_m_k": 0.823, "along_x_y_and_z_at_300_k_w_per_m_k": [0.751, 0.817, 0.902], "by_temperature_w_per_m_k": {"100 K": 0.402, "150 K": 0.563, "200 K": 0.676, "250 K": 0.76, "300 K": 0.823, "400 K": 0.912, "500 K": 0.968, "600 K": 1.01}}, "dielectric_response": {"method": "Perturbation theory in r²SCAN+rVV10 by our DFT code, on a shifted 2×2×2 mesh, with the ions' part from the harmonic modes at Γ. One soft mode can dominate that part in a cell.", "known_error": "These weren't themselves checked against measurements. In 356 oxide cells both constants were a median 2% above those of a method in VASP, whose static constant erred by about 25% against measured oxides. That one was 1.6 to 1.8 times too high for five of nine films with much La or Zr, and only 0.4 to 0.6 of the four highest measured constants, those of Nb₂O₅, SrTa₂O₆, LaLuO₃ and a bismuth borate.", "electronic_dielectric_constant": 2.21, "static_dielectric_constant": 4.16, "mean_born_charges_e": {"O": -1.56, "P": 3.34, "Si": 3.25}}, "run_times": ["r²SCAN+rVV10 relaxation, perturbation theory with a field and Allen–Feldman sums in our DFT code (96 atoms): 343 s on 16 vCPUs (AMD EPYC)."]}